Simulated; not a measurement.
{"formula": "Na2Mn2VSe4", "space_group": "C2/m", "property": "magnetic ground state among collinear orders", "method": {"name": "r²SCAN", "program": "dft", "known_error": "On insulators without a U in our tests, it told rightly whether a magnet has a net moment or is an antiferromagnet in 124 of 135, missed measured ordered moments by 0.4 μB on average, and gave an order to 9 of 22 that really have none. Its competing phases and elements may have used any of our builds. Put on one zero, their energies agreed within 0.13 meV per atom in nine of ten, but about one magnetic run in fifty ended in another state."}, "notes": ["The moments are spins alone, and a site's is that within a sphere whose radius is about 0.4 of its atom's shortest bond.", "A label such as Se1 counts that element's sites, in the structure's order."], "caution": "Some of these results are doubtful; see the notes after them.", "values": {"magnetic_order": "antiferromagnetic", "kind_of_order_is_decided_in_this_method": true, "net_moment_μB_per_formula_unit": 0.0, "site_moments_μB": {"Mn": [3.98, -3.98], "V": [2.42, -2.42], "Se1": [0.03, -0.03], "Se2": [0.05, -0.05]}, "list_of_orders": [{"order": "the ground state's order (spins opposed in all of the Mn–Mn pairs at 2.93 Å, all of the Mn–V pairs at 3.22 Å and all of the Mn–Mn pairs at 6.95 Å)", "energy_meV_per_magnetic_atom": -358}, {"order": "spins opposed in all of the Mn–Mn pairs at 2.93 Å, all of the Mn–V pairs at 3.22 Å and none of the Mn–Mn pairs at 6.95 Å", "energy_meV_per_magnetic_atom": -357}, {"order": "spins opposed in all of the Mn–Mn pairs at 2.93 Å, half of the Mn–V pairs at 3.22 Å and all of the Mn–Mn pairs at 6.95 Å", "energy_meV_per_magnetic_atom": -274}, {"order": "Mn opposed to V (spins opposed in none of the Mn–Mn pairs at 2.93 Å, all of the Mn–V pairs at 3.22 Å and none of the Mn–Mn pairs at 6.95 Å)", "energy_meV_per_magnetic_atom": -206}, {"order": "parallel spins", "energy_meV_per_magnetic_atom": 0}]}, "structure": {"cell": {"a": 14.464, "b": 3.939, "c": 7.443, "beta": 112.09}, "sites": [["Na", "4i", 0.1253, 0, 0.5402], ["Mn", "4i", 0.329, 0, 0.0244], ["V", "2a", 0, 0, 0], ["Se", "4i", 0.2092, 0, 0.203], ["Se", "4i", 0.4999, 0, 0.7537]], "relaxed_in": "r²SCAN", "starting_structure": "a calculated one from the Alexandria database"}, "ground_state": {"method": "r²SCAN", "program": "dft", "energy_above_hull_meV_per_atom": 33}, "notes_on_the_results": {"notes": ["By their coarse meshes of k-points, the list's energies can be several meV off.", "Spins are opposed in all of the Mn–Mn pairs at 2.93 Å and in all of the Mn–V pairs at 3.22 Å.", "This is the lowest state found from 21 collinear starts. The list's distances and energies, per Mn or V atom, are from rougher runs with fewer k-points, on one structure close to the final one. With the two compared states relaxed and with the full k-points, this state lies 298 meV per Mn or V atom below parallel spins. The list leaves out further states, from −230 up.", "Without a U, the gap in r²SCAN of a compound with moments on an open d shell can be several times too narrow."]}}